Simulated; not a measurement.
{"formula": "MgMoTeO6", "space_group": "P2_12_12", "property": "point defect", "of": {"defect": "Cr on Mg's site"}, "method": {"name": "HSE06 supercell at one k-point, with the atoms held where r²SCAN+rVV10 left them after a search in PBEsol, and corrected for its size", "program": "VASP 6.6.1, with our DFT code for the band gap and the permittivities, and pydefect 0.10.1 for the correction", "known_error": "Twelve levels of V to Ni in five semiconductors, none an oxide or halide, lay 0.2 eV too near the valence band on average and up to 0.75."}, "notes": ["Charges from +4 to 0 were calculated, in a supercell of 72 atoms whose images lie 10.3 Å apart. There, at one mean-value k-point, away from Γ, VASP relaxed 33 defect structures with PBEsol, and then, with r²SCAN+rVV10, the best at each charge that the defect held. A relaxation stops, often at its first step in the second functional, once it is predicted to gain under 4 meV more in the first or 8 meV in the second, and that gain is counted. One that runs out of steps may have up to 50 meV left. The size correction (after Kumagai and Oba) uses a static permittivity of 6 to 21 by axis.", "Only the nearest neighbours are listed, so longer bonds may be left out.", "The remaining notes are on the crystal's structure and ground state.", "In a wide-gap oxide of Ti, V, Nb, Ta, Mo or W, the gap in r²SCAN+rVV10 is typically 0 to 15% below the measured edge of absorption, by our tests."], "caution": "Some of these results are doubtful; see the notes after them.", "structure": {"cell": {"a": 5.02, "b": 5.255, "c": 8.816}, "sites": [["Mg", "2a", 0, 0, 0.0317], ["Mo", "2b", 0, 0.5, 0.6889], ["Te", "2b", 0, 0.5, 0.2465], ["O", "4c", 0.1492, 0.2831, 0.5721], ["O", "4c", 0.2233, 0.671, 0.1065], ["O", "4c", 0.2346, 0.1733, 0.2068]], "relaxed_in": "r²SCAN+rVV10", "starting_structure": "a measured one from the Crystallography Open Database"}, "values": {"host_band_gap_eV": 4.19, "stable_charges": [3, 1, 0], "further_charges_may_be_stable": true, "transition_levels": [{"charges": "+3/+1", "above_valence_band_eV": 0.25, "below_conduction_band_eV": 3.94}, {"charges": "+1/0", "above_valence_band_eV": 3.82, "below_conduction_band_eV": 0.37}]}, "ground_state": {"method": "r²SCAN+rVV10", "program": "our DFT code", "energy_above_hull_meV_per_atom": 11, "magnetic_order": "none"}, "notes_on_the_results": {"notes": ["VASP then ran HSE06 on five of the defect's structures and on the perfect cell, with the atoms held. Those are the states that were stable in r²SCAN or might become so, with any other spin that lay lowest in PBEsol but that neither of the two could hold, and the hybrid hasn't tested any other charge. The valence-band top is the perfect cell's highest level, moved by r²SCAN's step from its k-point to the true top, and the gap of 4.2 eV is HSE06's by our DFT code. These values leave out spin–orbit coupling, which narrows the ground state's gap by 0.03 eV.", "The study in r²SCAN has these doubts. At a charge of +4, but for the move of the valence-band top to HSE06's, holes are bound hardly more deeply than in the perfect crystal, if at all, and may lie on the host. So that charge isn't counted. Whether a charge more positive than +3 is stable isn't known, since that turns on an energy that this method can't give. The hybrid ran only on its structures, so a level beside a charge of +4 isn't settled here either.", "As the Fermi level rises through the gap, the defect's charge goes from +3 to +1, then 0. (+3/+1) lies 0.25 eV above the valence-band top and 3.94 eV below the conduction-band bottom. It takes more than one electron at once, but there the charge +2 lies 0.02 eV higher, so near that a negative U isn't shown. (+1/0) lies 3.82 eV above the valence-band top and 0.37 eV below the conduction-band bottom. No negative state was found to be stable in the gap.", "Counting from the valence-band top, the study from r²SCAN+rVV10's energies, in the same gap, has (+4/+3) at 0.40 eV; (+3/+1) at 0.68 eV; (+1/0) at 3.58 eV. Not all of that study's levels are settled.", "At a charge of +3, with one unpaired electron and 77% of the atoms' spin on one Cr, it has 6 O at 1.61 to 2.10 Å, where Mg had 6 O at 2.05 to 2.16 Å. At a charge of +1, with three unpaired electrons and 97% of the atoms' spin on one Cr, it has 6 O at 1.99 to 2.05 Å, where Mg had 6 O at 2.05 to 2.16 Å. At a charge of 0, with four unpaired electrons and 85% of the atoms' spin on one Cr, it has 6 O at 2.02 to 2.13 Å, where Mg had 6 O at 2.05 to 2.16 Å.", "At a charge of +3, HSE06 leaves a force of 1.8 eV/Å, net of any in the perfect cell, on an atom, so that state might gain up to some tenths of an eV by relaxing.", "At a charge of +2 at least one starting structure didn't settle, or rearranged the whole cell, and is left out. Where Cr has a partly filled d or f shell, its levels are less sure, since its structures and spins come from semilocal functionals, and a hybrid too can misplace such a shell. No run was made at a negative charge, since the search stops where PBEsol shows no level of the defect's own for more electrons, so such a state isn't ruled out. That near the valence-band top, and at so high a charge, (+3/+1) may not lie in the gap at all, given the error of the correction for the cell's size.", "In the study in r²SCAN, the last hole at a charge of +3 is bound hardly more deeply, if at all, than one that traps itself in the perfect crystal, which gains 0.55 eV with its self-interaction avoided. So it may belong or pass to the host, and that charge may not be stable. In such a compound of Mo, HSE06's gap may be too wide as well as too narrow, and the levels' depths err with it."]}, "run_times": {"this_property": ["Our DFT code, r²SCAN single point, 2 runs (18 atoms): 19 s (48 k-points) and 27 s (150 k-points) on 4 vCPUs (AMD EPYC).", "Our DFT code, r²SCAN single point with band energies (18 atoms, 48 k-points, bands at 72 k-points): 12 s on 16 vCPUs (AMD EPYC).", "Our DFT code, r²SCAN single point with band energies, 3 runs (18 atoms): from 19 s (48 k-points, bands at 27 k-points) to 22 s (72 k-points, bands at 4 k-points) on 4 vCPUs (AMD EPYC), summing to 63 s.", "Our DFT code, HSE06 single point with band energies (18 atoms, 24 k-points, bands at 6 k-points): 81 s on 16 vCPUs (AMD EPYC).", "Our DFT code, r²SCAN DFPT Γ-point phonons, permittivity and Born charges with their ground state (18 atoms, 48 k-points, further k-points of its own for the field's response): 58 s on 16 vCPUs (AMD EPYC).", "pydefect, finite-size charge corrections, 30 runs: 2 to 3 s each on 4 vCPUs, summing to 66 s.", "Its runs, timed or not, include those on the perfect crystal, and the semilocal search for the defect's structures."]}}